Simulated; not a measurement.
{"formula": "C4H6EuN3O7", "space_group": "P3_221", "property": "Bader charges", "method": {"name": "r²SCAN+rVV10, with Bader's analysis of the density", "program": "our DFT code", "known_error": "In our tests on over 100 crystals, our DFT code's and VASP's mean charges of an element differed by 0.01 e in the median, and by about 0.3 e at most, in perchlorates, where our DFT code's match a calculation with all the electrons."}, "notes": ["Sites are numbered by element in the order of the structure's list, and are given only where an element's atoms differ by 0.05 e or more.", "A Bader charge is not an oxidation state: in a salt it's usually smaller, and in an alloy it also counts how the atoms share the space.", "Our own script averages the atoms' charges, and gives any maximum of the density on a bond between two like atoms of a non-metal or metalloid to those atoms.", "The remaining notes are on the crystal's structure and ground state.", "r²SCAN puts Eu's filled 4f levels too high, which narrows the gap of a compound of divalent Eu or closes it, and its volume can be 5% too small. It also binds trivalent Eu too weakly, by about 0.6 eV for each Eu atom beyond its usual error, in our test against measurement.", "Beside the open 4f shell of trivalent Ce, Eu or Yb, the gap in r²SCAN+rVV10 usually opens at the 4f levels, and was 4 to 8 times too narrow in our tests on five oxides.", "r²SCAN+rVV10 can choose the wrong magnetic order, or give one to a crystal that really has none."], "caution": "The crystal's structure or ground state is in some doubt; see the notes after the results.", "structure": {"cell": {"a": 8.711, "c": 9.732}, "sites": [["Eu", "3a", 0.2253, 0, "2/3"], ["C", "6c", 0.0412, 0.7121, 0.3972], ["C", "6c", 0.098, 0.6219, 0.4952], ["O", "3b", 0.7553, 0, "1/6"], ["O", "6c", 0.0621, 0.465, 0.4768], ["O", "6c", 0.1823, 0.7122, 0.5992], ["O", "6c", 0.3387, 0.5209, 0.6656], ["N", "3a", 0.9263, 0, "2/3"], ["N", "6c", 0.0647, 0.8716, 0.433], ["H", "6c", 0.073, 0.721, 0.8909], ["H", "6c", 0.2893, 0.5986, 0.6489], ["H", "6c", 0.1322, 0.5368, 0.0181]], "relaxed_in": "r²SCAN+rVV10", "starting_structure": "a measured one from the Crystallography Open Database"}, "values": {"mean_charges_e": {"Eu": 2.23, "C": 1.12, "O": -1.26, "N": -0.56, "H": 0.63}, "charges_of_unlike_sites_e": {"C1": 0.47, "C2": 1.76, "O1": -1.29, "O2": -1.27, "O3": -1.26, "O4": -1.22, "N1": -0.19, "N2": -0.74, "H1": 0.65, "H2": 0.64, "H3": 0.59}, "mean_basin_volumes_Å3": {"Eu": 14.8, "C": 6.7, "O": 15.9, "N": 12.2, "H": 2.0}}, "ground_state": {"method": "r²SCAN+rVV10", "program": "our DFT code", "energy_above_hull_meV_per_atom": 148, "magnetic_order": "ferrimagnetic", "kind_of_order_is_decided_in_this_method": false}, "notes_on_the_results": {"notes": ["The basins leave out 6% of the cell, where the density is under 0.001 electrons per bohr³.", "The remaining notes are on the crystal's structure and ground state.", "The crystal's relaxation moved far from the starting structure.", "Its Eu has a moment of about 6 μB, which marks it as trivalent, or nearly so. The real trivalent ion has no moment in its ground state, since its orbital moment, which is left out here, cancels its spin. r²SCAN+rVV10 also puts its one empty majority-spin 4f level at or just above the Fermi level, which closes any real gap or makes it far too narrow.", "The magnetic order is undecided, since the lowest states are too close to rank with confidence.", "Relaxing the crystal in its magnetic order failed or led to another order, so its structure is not its own minimum."]}, "run_times": {"this_property": ["Our DFT code, r²SCAN+rVV10 single point with Bader charges, with its SCF unconverged (63 atoms, 100 k-points, spin-polarised): 17 min on 16 vCPUs (AMD EPYC).", "Our DFT code, r²SCAN+rVV10 single point with Bader charges (63 atoms, 100 k-points, spin-polarised): 9.4 min on 32 vCPUs (AMD EPYC).", "Together these used 9.5 vCPU-hours."]}}